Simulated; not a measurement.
{"formula": "Sr6Au2Zn", "space_group": "Fmmm", "property": "electric field gradients and quadrupole couplings", "method": {"name": "r²SCAN+rVV10", "program": "dft", "known_error": "In our tests on 74 crystals, 83 quadrupole couplings of various elements lay typically 10% from the measured ones, and within 25% four times in five, though small ones can be far off."}, "notes": ["The gradients are for atoms at rest. Vzz is the tensor's principal value of largest size. A coupling is the size of eQVzz/h, for the isotope's tabulated quadrupole moment Q (Stone, IAEA, INDC(NDS)-0833, 2021). A site's number counts its element's sites in the structure's order. The gradients are calculated with harder PAW data than usual, which can change the gradients at elements other than Au by about a tenth.", "Spin–orbit coupling is left out, which can move the gradients at and beside Au. In our tests it moved some heavy elements' by next to nothing, and Bi's in Bi₂Se₃ by over half."], "caution": "Some of these results are doubtful; see the notes after them.", "values": {"sites": {"Sr1": {"Vzz_1e21_V_per_m2": -0.28, "asymmetry": 0.6, "isotope": "87Sr", "quadrupole_coupling_size_MHz": 2.04, "highest_NQR_line_MHz": 0.331}, "Sr2": {"Vzz_1e21_V_per_m2": 0.55, "asymmetry": 0.46, "isotope": "87Sr", "quadrupole_coupling_size_MHz": 4.03, "highest_NQR_line_MHz": 0.661}, "Zn": {"Vzz_1e21_V_per_m2": null}}}, "structure": {"cell": {"a": 5.478, "b": 14.208, "c": 16.473}, "sites": [["Sr", "8h", 0, 0.3693, 0], ["Sr", "16m", 0, 0.127, 0.1692], ["Au", "8i", 0, 0, 0.3383], ["Zn", "4a", 0, 0, 0]], "relaxed_in": "r²SCAN+rVV10", "starting_structure": "a calculated one from the Alexandria database"}, "ground_state": {"method": "r²SCAN+rVV10", "program": "dft", "energy_above_hull_meV_per_atom": 41, "magnetic_order": "none"}, "notes_on_the_results": {"notes": ["In 10²¹ V/m², Vzz comes out as +0.14 (asymmetry 0.67) at Zn. That isn't given as a value, since it changes much with the k-points.", "At Au, a coarser mesh of k-points changes the gradient by 11%.", "By Löwdin's projections, Au's d orbitals hold 9.68 electrons, and dxy + dx²−y² − (dxz + dyz)/2 − dz² is 0.00, with z along the axis of Vzz. These counts move charge from anions to cations, so they compare only between sites with like neighbours, and to about 0.03 electron. A positive imbalance makes Vzz more positive, but uneven p orbitals, which aren't counted, often outweigh it.", "At Sr1 and Sr2, a coarser mesh of k-points may change the gradient by up to a quarter, or by 0.04 × 10²¹ V/m² where it is small."]}, "run_times": {"this_property": ["r²SCAN+rVV10 single point with electric field gradients, 2 runs (9 atoms, 800 eV cutoff): 57 s (648 k-points) and 85 s (1,296 k-points) on 16 vCPUs (AMD EPYC).", "r²SCAN+rVV10 single point (9 atoms, 324 k-points): 21 s on 16 vCPUs (AMD EPYC).", "Together these used 43 vCPU-minutes."]}}